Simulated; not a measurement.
{"formula": "ZrAgAl", "space_group": "Pnma", "property": "optical response and colour of a metal", "method": {"name": "r²SCAN", "program": "dft", "known_error": "In our tests on 21 metals, its reflectance near 633 nm missed the measured one by 4 percentage points in the median, but by 19 to 28 in copper, TiN and AuAl₂, and in an earlier test by 38 in VN."}, "notes": ["The spectrum is that of independent particles, without local fields or spin–orbit coupling. The free electrons' damping isn't calculated, but taken as 0.1 eV. The transitions between bands are smeared by 0.1 eV, and their lifetimes, which would smooth peaks and dips, are left out.", "A reflectance is a flat surface's at normal incidence, and the colour is that of its mirror reflection in daylight. They and ε are means over polarisations. The film is free-standing and has that mean ε, and the sunlight is AM1.5G. The sphere is far smaller than the wavelength, and a value for a range is a mean over photon energy.", "r²SCAN puts the filled d bands of Ag too high, so any transitions from them begin too low, in a true metal by some tenths of an eV.", "The lowest plasmon is taken as the first energy at which ε₁ rises through zero with an ε₂ under 2, or under 5 if that zero is sharp. The strongest peak of energy loss can lie far higher. Over 8 eV ε₁ often grazes zero, so the plasmon can be many eV wide, and another zero could have counted. Its energy hasn't been tested against measurement."], "caution": "The crystal's structure or ground state is in some doubt; see the notes after the results.", "structure": {"cell": {"a": 6.874, "b": 4.047, "c": 8.008}, "sites": [["Zr", "4c", 0.0268, 0.25, 0.1752], ["Ag", "4c", 0.1447, 0.25, 0.5584], ["Al", "4c", 0.2618, 0.25, 0.8712]], "relaxed_in": "r²SCAN", "starting_structure": "a calculated one from the Alexandria database"}, "values": {"unscreened_plasma_energy_of_free_electrons_eV": 2.04, "least_unscreened_plasma_energy_over_polarisations_eV": 1.85, "polarisation_of_plasmon_and_onset": "along a", "lowest_plasmon_eV": 13.91, "interband_onset_eV": null, "reflectance_percent": {"450 nm": 48, "550 nm": 50, "633 nm": 54, "650 nm": 54}, "permittivity_at_633_nm": {"ε1": -2.2, "ε2": 18}, "interband_ε2": {"0.5 eV": 60, "0.75 eV": 55, "1 eV": 45, "1.25 eV": 39, "1.5 eV": 27, "2 eV": 18, "3 eV": 11, "5 eV": 9.9}, "plasmonic_quality_−ε1/ε2_at_633_nm": 0.12, "colour_CIELAB": {"L*": 77, "a*": 2, "b*": 3, "C*": 3}, "sunlight_absorbed_by_an_opaque_piece_percent": 43, "daylight_through_a_10_nm_film_percent": 28, "width_of_hyperbolic_range_eV": 0.0, "absorption_of_a_small_sphere_in_water_um2_per_um3": {"400 to 700 nm": 18, "700 to 1350 nm": 4.9}, "mean_interband_ε2_from_800_to_2500_nm": 45}, "ground_state": {"method": "r²SCAN", "program": "dft", "energy_above_hull_meV_per_atom": 61, "magnetic_order": "none"}, "notes_on_the_results": {"notes": ["The free electrons' plasma energy is 2.04 eV (2.3 along a, 1.8 along b and 2.0 along c). The plasmon is given for light polarised along a, where the crystal conducts best. That polarisation's ε₁ first rises through zero at 0.29 eV, but with an ε₂ of 66 that is too damped to count as a plasmon. The lowest zero that is sharp, or has little loss, is the plasmon at 13.91 eV.", "Up to 8 eV, the mean ε₂ of the transitions between bands has local peaks of 62 at 0.6 eV and 11 at 5.6 eV. For light polarised along a, the ε₂ of the transitions between bands is already over 1 at 0.3 eV, the lowest energy that is looked at, so no onset is given. A clear window, in which it stays under 1 just above the plasmon, is looked for only where the plasmon lies under 5 eV.", "At 633 nm, by axis, ε is −0.63 + 13i along a, −0.76 + 18i along b and −5.3 + 23i along c. Depending on the polarisation, it reflects 48% along a, 53% along b and 60% along c, a contrast of 13 points by the unrounded values.", "Between 0.5 and 5 eV, a small sphere of it in water absorbs with its most prominent peak at 4.20 eV, where its cross-section for each volume is 43 μm² per μm³ and ε is 1.3 + 5.2i for the polarisation that absorbs most. The sphere's plasmon needs ε₁ near −3.5 and a small ε₂.", "From 2.02 eV to 3.80 eV, ε₁ is negative for one polarisation and positive for another, and that is the widest of several such stretches. But to count as hyperbolic it has to be larger in size than ε₂ in both, and no such range is 0.05 eV wide. Within that stretch it comes nearest at 2.68 eV, where ε is 2.7 + 12i along a, −1.0 + 13i along b and −4.5 + 13i along c.", "The remaining notes are on the crystal's structure and ground state.", "Another structure of this formula, one built by analogy with a form of ZrCuAl, in space group Imma, lies 30 meV per atom below the crystal."]}, "run_times": {"this_property": ["r²SCAN single point with independent-particle optics (12 atoms, 280 k-points, 140-point k-mesh for the optics, 155 bands, k·p interpolation between the k-points): 2.6 min on 4 vCPUs (Intel Xeon)."]}}